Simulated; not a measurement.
{"film": "amorphous Ga–Zn oxide (Ga:Zn = 1:1)", "defect": "an oxygen vacancy", "method": "Plane-wave PAW DFT in VASP 6.6.1, with the potentials In_d, Ga_d_GW, Zn, O and H, at 450 eV, in a periodic amorphous cell of about 72 metal atoms, made self-consistent at the one k-point (¼, ¼, ¼). Each run begins with a rough one in PBEsol, which in a charged cell gives a BRMIX warning, as it starts from neutral atoms. Every run is a single point at a structure that r²SCAN relaxed in our DFT code, in a cell that a learned potential had quenched. A defect's structure is a minimum from a search about one site. It needn't be the lowest there, nor its charge the stable one. The cell has one defect for about 100 O, and a uniform background cancels any charge. Its O are matched to the perfect film's by the least movement, which also names any vacant site, and a distance from the defect is from the nearest of that site and its H. r²SCAN and LAK are meta-GGAs, and HSE06 is a screened hybrid. A shift is a core electron's binding energy, as XPS sees it, less its element's mean in the perfect cell. An initial-state shift has no hole, and is that of the depth of r²SCAN's 1s level, for the metals too. A shift with the hole comes from the cost in total energy of taking an electron from one atom's O 1s, In 3d, Ga 2p or Zn 2p shell and out of the cell, while the valence electrons relax, without spin, and the atoms and the other core electrons are held. That cost less the 1s level's depth is set against its mean over eight O, or two atoms of that metal, drawn at random from the perfect cell, and the difference is added to the initial-state shift. A defect's cell is aligned with the perfect one on the levels of the half of the atoms that lie furthest from the defect. The atoms described are any hydroxyl's O, the nearest metal to any H on metal and, where electrons are trapped, the nearby metal or pair of metals whose spheres gain most s electrons in r²SCAN. Beside an H, those must also match the metals that hold the electrons in our DFT code. If that leaves no O or no metal, the most changed one is added, which is that within 4 Å whose 1s level the defect moves most, up or down. In, Ga and Zn count as bonded to O within 2.65, 2.35 and 2.5 Å, and to H within 2.45, 2.2 and 2.25, and H to O within 1.3.", "film's_making": "The film is modelled by 8 cubic, periodic and stoichiometric cells of 162 atoms, with no surface and no hydrogen of their own. A learned potential cooled each from a melt, at 10 K/ps from 1,900 to 700 K, at no pressure. r²SCAN relaxed the cells to zero pressure, though a cube keeps a shear stress of about 1 GPa, and aged them: it put a vacancy (neutral, and +2) or a proton at each O, or a hydride beside each metal atom, relaxed, undid that and relaxed again, and kept any form that was over 0.04 eV lower with no O–O or metal–metal bond. A wider search can still find lower ones. A sputtered or ALD film isn't made so, and its structure may differ.", "known_errors": "An initial-state shift can have the wrong sign beside a defect: in our first 450 or so defects, r²SCAN's hole added 0.4 to 1.0 eV at a hydroxyl, and took 0.3 to 1.0 eV from a metal with trapped electrons, 0.2 ± 0.1 from a hydride's metal and 0.1 ± 0.2 from an O beside a vacancy. Beside a charged defect that was alone, with no free carriers, the shifts would be roughly 0.2 eV higher for each positive charge and lower for each negative one, which can be 100% of them, and that isn't added. The few drawn atoms leave the zero of the shifts with a hole unsure by about 0.04 eV, or 8% of a shift of 0.5 eV. In five defects' cells, a cutoff of 600 eV or four k-points moved r²SCAN's shifts by at most 0.01 eV, or 2% of their mean size. Between gases, such shifts were within about 5% of those of PySCF with all electrons, though each metal had only two or three gases. No larger cell was tried, and no second code has repeated a film.", "lab_check": "Against hydroxyls' measured O 1s shifts in eight crystalline hydroxides and oxyhydroxides, r²SCAN's were 14% (0.16 eV) off on average, mostly too small, which passes our bar of 25%. LAK's and HSE06's were 12% off. In amorphous InGaZnO₄, ZnGa₂O₄ and ZnAl₂O₄, seven separations of O 1s from a metal's line, less the same in that metal's own oxide, were 92% (0.23 eV) off in r²SCAN, which misses that bar, though the sources themselves scatter by 0.1 to 0.3 eV. The shifts of metal–metal bonds in GaSe and InSe had the right sign and were 33% too small, but are too few for a test. No shift at a vacancy or a hydride was checked.", "series": "XPS shifts: oxygen vacancies in amorphous Ga–Zn oxide (Ga:Zn = 1:1)", "cell": {"name": "cell 7, site 150", "atoms_with_no_defect": "Ga36 Zn36 O90", "side_Å": 12.69, "film's_density_g/cm³": 5.17}, "charge": "0", "metals_about_the_vacant_site_in_the_perfect_film": "Zn4", "atoms_within_4_Å_of_the_defect_or_described_below,_by_their_numbers_in_this_cell,_xyz_in_Å": "the vacant site: 0.00 0.00 0.00; Zn 55: -0.27 -0.40 -1.70; Zn 49: -0.10 -1.73 0.56; Zn 68: 1.78 0.13 -0.60; O 108: -1.54 -1.14 1.72; O 159: 0.74 2.55 0.58; Zn 36: -1.08 2.57 1.19; O 147: 0.11 -3.10 -0.89; O 160: -0.97 2.68 -1.57; Ga 20: -2.97 -0.06 1.35; O 88: 2.92 -1.50 -0.39; O 107: -3.33 -0.05 -0.47; O 148: -1.62 -1.61 -2.51; O 138: -0.18 0.49 -3.43; O 111: 1.18 -2.83 1.66; O 94: -2.71 1.76 1.63; Ga 0: 1.92 -2.89 -1.10; O 129: 3.28 1.12 -1.22; Ga 31: -3.14 -1.58 -1.46; Ga 34: 0.36 3.85 -0.84; Ga 32: -0.31 2.26 -3.24", "atoms": [{"line": "O 1s of atom 147", "is": "the most changed O within 4 Å", "neighbours_(and_how_many_O_each_metal_has)": "Ga at 1.83 Å (4 O), Zn at 1.92 Å (4 O), Zn at 2.00 Å (3 O)", "from_the_defect_Å": 3.23, "in_the_perfect_film": "Ga at 1.84 Å (4 O), Zn at 1.99 Å (5 O), Zn at 2.05 Å (4 O), Zn at 2.11 Å (4 O)", "moved_from_there_Å": 0.48, "initial-state_shift_in_r²SCAN_eV": -0.49, "of_which_the_change_from_the_perfect_film_eV": -0.41, "shift_with_the_hole_eV": {"r²SCAN": -0.69, "LAK": -0.72, "HSE06": -0.73}}, {"line": "Zn 2p of atom 55", "is": "a metal with a share of the trapped electrons", "neighbours": "O at 1.94 and 1.99 Å; nearest metal Zn at 2.38 Å", "from_the_defect_Å": 1.77, "in_the_perfect_film": "O at 1.93, 1.94, 1.98 and 2.11 Å; nearest metal Zn at 2.72 Å", "moved_from_there_Å": 0.47, "s_electrons_gained_in_r²SCAN": 0.12, "initial-state_shift_in_r²SCAN_eV": 1.18, "of_which_the_change_from_the_perfect_film_eV": 1.06, "shift_with_the_hole_eV": {"r²SCAN": 0.31, "LAK": 0.28, "HSE06": 0.25}}, {"line": "Zn 2p of atom 68", "is": "a metal with a share of the trapped electrons", "neighbours": "O at 1.90 and 2.01 Å; nearest metal Zn at 2.38 Å", "from_the_defect_Å": 1.88, "in_the_perfect_film": "O at 1.89, 1.96, 2.07 and 2.22 Å; nearest metal Zn at 3.03 Å", "moved_from_there_Å": 0.55, "s_electrons_gained_in_r²SCAN": 0.1, "initial-state_shift_in_r²SCAN_eV": 0.93, "of_which_the_change_from_the_perfect_film_eV": 0.55, "shift_with_the_hole_eV": {"r²SCAN": 0.16, "LAK": 0.1, "HSE06": 0.13}}], "other_atoms_within_4_Å": {"columns": "the atom (and its neighbours), its distance from the defect in Å, its initial-state shift in r²SCAN, and the change in that from the perfect film, in eV", "rows": ["Zn 49 (3 O, was 4 O) 1.82 0.64 0.56", "O 108 (GaZn2, was GaZn3) 2.58 0.06 -0.11", "O 159 (Ga2Zn, was Ga2Zn2) 2.72 0.03 0.03", "Zn 36 (4 O) 3.03 0.44 0.23", "O 160 (Ga2Zn, was Ga2Zn2) 3.25 -0.47 -0.36", "Ga 20 (4 O) 3.26 -0.01 -0.02", "O 88 (GaZn2) 3.31 -0.25 0.08", "O 107 (Ga2Zn) 3.36 0.20 0.07", "O 148 (GaZn3) 3.40 0.04 0.36", "O 138 (GaZn2) 3.47 -0.42 -0.02", "O 111 (GaZn2) 3.49 -0.39 -0.14", "O 94 (Ga2Zn) 3.62 0.38 -0.14", "Ga 0 (4 O) 3.64 -0.29 0.00", "O 129 (GaZn2) 3.67 -0.39 0.09", "Ga 31 (4 O, was 5 O) 3.81 0.02 0.16", "Ga 34 (5 O) 3.96 0.24 0.07", "Ga 32 (4 O) 3.96 -0.38 -0.16"]}, "initial-state_shifts_in_r²SCAN_of_the_cell's_89_O": {"mean_change_from_the_perfect_film_of_the_11_within_4_Å_eV": -0.05, "greatest_eV": {"here": 0.81, "at_the_same_sites_in_the_perfect_film": 0.78}, "number_over_+0.8_eV": {"here": 1, "at_the_same_sites_in_the_perfect_film": 0}}, "mean_seconds_for_one_hole_on_16_vCPUs,_with_the_last_two_starting_from_r²SCAN's_orbitals": {"the start in PBEsol": 245, "r²SCAN": 298, "LAK": 331, "HSE06": 3052}, "run_times": ["r²SCAN ground state, with core levels and field gradients, in VASP, 2 runs (161 to 162 atoms): 511 to 645 s each on 16 vCPUs (AMD EPYC).", "single points with a core hole in r²SCAN, then LAK, then HSE06, in VASP, 3 runs (161 atoms): 2,653 to 5,040 s each on 16 vCPUs (AMD EPYC, Intel Xeon).", "LAK ground state, with core levels and field gradients, in VASP (161 atoms): 364 s on 16 vCPUs (AMD EPYC).", "HSE06 ground state, with core levels and field gradients, in VASP (161 atoms): 3,407 s on 16 vCPUs (AMD EPYC)."]}